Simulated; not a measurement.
{"formula": "CoS", "space_group": "C2/m", "property": "plasma frequency and Fermi velocity", "method": {"name": "r²SCAN+rVV10", "program": "The DFT code and BoltzTraP2 26.3.1", "known_error": "In our tests on 28 metals, its plasma frequencies missed the measured ones by 13% in the median and were mostly too high, most of all in the magnets Fe and FeSn, at 1.7 and 2.6 times the measured."}, "notes": ["BoltzTraP2 interpolated the bands from 1231 irreducible k-points. The sums over the Fermi surface are at 300 K, without spin–orbit coupling. The plasma frequency is Drude's, unscreened. All electrons are taken to have one mean free path λ, which isn't calculated. Correlations that make electrons heavier are left out.", "These are the figures of the magnetic order that is given, and can change much with that order.", "The remaining notes are on the crystal's structure and ground state.", "Without a U, r²SCAN+rVV10 can turn an insulating sulfide or selenide with moments into a metal, as r²SCAN did GaV₄S₈ in our tests, though most such metals had no gap in HSE06 either.", "r²SCAN+rVV10 can give a metal moments that are too large, or that the real one lacks, and can choose the wrong order."], "caution": "The crystal's structure or ground state is in some doubt; see the notes after the results.", "structure": {"cell": {"a": 6.372, "b": 3.527, "c": 6.287, "beta": 110.2}, "sites": [["Co", "4i", 0.1185, 0, 0.3716], ["S", "4i", 0.246, 0, 0.7457]], "relaxed_in": "r²SCAN+rVV10", "starting_structure": "a calculated one from the Alexandria database"}, "values": {"plasma_frequency_eV": 2.55, "rms_fermi_velocity_1e5_m_per_s": 3.11, "resistivity_times_mean_free_path_1e-16_ohm_m2": 25.3, "lowest_plasma_frequency_eV": 0.41, "highest_plasma_frequency_eV": 3.11, "resistivity_times_mean_free_path_along_best_axis_1e-16_ohm_m2": 15.2, "resistivity_times_mean_free_path_along_worst_axis_1e-16_ohm_m2": 688}, "ground_state": {"method": "r²SCAN+rVV10", "program": "dft", "energy_above_hull_meV_per_atom": 145, "magnetic_order": "antiferromagnetic"}, "notes_on_the_results": {"notes": ["The plasma frequency is 3.11 eV along a, 3.10 along b and 0.41 normal to the ab plane, with a root mean square of 2.55. On their own k-mesh, these sums have 0.42 states per eV and atom at the Fermi level.", "The resistivity times λ is 15.2 × 10⁻¹⁶ Ω m² along b, 19.6 along a and 688 normal to the ab plane, with a harmonic mean of 25.3.", "The remaining notes are on the crystal's structure and ground state.", "The crystal's relaxation began in space group R-3m with 4 atoms in the primitive cell, and didn't keep that symmetry.", "The crystal lies 145 meV per atom above another structure of this formula, one from our own calculations in space group F-43m."]}, "run_times": {"this_property": ["r²SCAN+rVV10 single point with band energies, 6 runs (8 atoms, 768 k-points, spin-polarised): from 21 s (bands at 165 k-points) to 47 s (bands at 615 k-points) on 16 vCPUs (Intel Xeon), summing to 3.3 min.", "BoltzTraP2, band interpolation and Boltzmann transport, 3 runs (8 atoms, 10 bands): from 6 s (481 irreducible k-points) to 11 s (1,231 irreducible k-points) on 4 vCPUs (AMD EPYC), summing to 24 s.", "Together these used 54 vCPU-minutes."]}}